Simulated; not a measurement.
{"formula": "Cs2CrBr2Cl2", "space_group": "Cmce", "property": "magnetic ordering temperature, exchange couplings and magnons", "method": {"name": "r²SCAN+U+rVV10 (U = 1 eV on Cr) fit to collinear orders' energies, with a classical Monte Carlo", "program": "The DFT code and UppASD 6.0.2", "known_error": "On oxides and fluorides with a U it was mostly too low, and came within a quarter of the measured ordering temperature for 7 of 9 in our first test but only 1 of 11 in a second, where it gave 0.1 to 2 times the measured one, and it was far too high for a ferromagnetic iodide."}, "notes": ["These values belong to the calculated collinear order, which may well not be the real one, and another order would have others.", "The couplings are from the energies of collinear orders, with the relaxed crystal held. 14 runs were made, in cells of up to 28 atoms. The k-meshes have 12 to 27 points.", "The Curie–Weiss temperature is much rougher than an ordering temperature, and can have the wrong sign where couplings compete.", "A coupling's neighbours are the number of such pairs that an atom of its first site has, on average.", "With the same couplings, quantum spins S would have mean-field and Curie–Weiss temperatures (S + 1)/S times as large as these classical ones.", "With a U the couplings and magnons may still be too strong. Classical spins order too low, which can hide that in the temperature.", "The remaining notes are on the crystal's structure and ground state.", "In our tests on five chlorides and bromides, the gap in r²SCAN with a U was up to 1.5 eV too narrow.", "r²SCAN+U+rVV10 can choose the wrong magnetic order, or give one to a crystal that really has none."], "caution": "Some of these results are doubtful; see the notes after them.", "values": {"curie_temperature_K": 104, "mean_field_temperature_K": 246, "curie_weiss_temperature_K": 246, "model_keeps_the_order": true, "magnon_bandwidth_meV": 64, "mean_spins_with_what_they_induce_μB": {"Cr": 4.0}, "chief_couplings": [{"pair": "Cr–Cr", "distance_Å": 5.22, "neighbours": 4, "J_meV": 15.9}]}, "structure": {"cell": {"a": 17.071, "b": 7.387, "c": 7.387}, "sites": [["Cs", "8d", 0.3631, 0, 0], ["Cr", "4a", 0, 0, 0], ["Br", "8d", 0.1519, 0, 0], ["Cl", "8f", 0, 0.2294, 0.2294]], "relaxed_in": "r²SCAN+U+rVV10 (U = 1 eV on Cr)", "starting_structure": "a calculated one, made by putting other elements into a structure from the Materials Project or the Crystallography Open Database and relaxing it with the learned potential PET-OMat"}, "ground_state": {"method": "r²SCAN+U+rVV10", "program": "dft", "energy_above_hull_meV_per_atom": 0, "magnetic_order": "ferromagnetic", "kind_of_order_is_decided_in_this_method": false}, "notes_on_the_results": {"notes": ["They are fitted to E = −Σ J e·e over pairs of unit vectors, so a positive J favours parallel spins. There are 5 couplings, out to 9.3 Å, which take in those of longer bonds. Of the couplings, 4 are too small to tell from none, and taken as none. The fit misses the energies by 0.84 meV per spin, where those energies span 65 meV per spin. So large a misfit could hide weak couplings that matter, so the results are rough.", "All of one atom's couplings add up to: Cr +63.6 meV.", "In the model this order is stable against every small turn, so no spiral, canting or other order lies lower.", "In one direction its order has next to no stiffness, since its layers or chains are hardly coupled or since couplings cancel, and a lone layer or chain of such spins never quite orders. So the Monte Carlo's figure is only an estimate: the temperature at which the order spreads across the finite sample that was simulated, or across one of its layers. Whether and where the real crystal orders would depend on its anisotropy and on quantum fluctuations, which are left out.", "The magnons are from linear spin-wave theory without anisotropy, and some spins twist almost freely, at least in one direction, so no stiffness is given for the long waves.", "The remaining notes are on the crystal's structure and ground state.", "The magnetic order is undecided, since the lowest states are too close to rank with confidence.", "The gap depends on the order: in r²SCAN+U+rVV10 and on the same k-points, another state, with opposed spins and no net moment, has a gap that is 0.05 eV wider."]}, "run_times": {"this_property": ["r²SCAN+U+rVV10 single point, 13 runs (spin-polarised): from 8 s to 29 s (both of those: 28 atoms, 12 k-points) on 16 vCPUs, summing to 3.9 min.", "r²SCAN+U+rVV10 single point (14 atoms, 3×3×3 k-mesh, spin-polarised): 26 s on 4 vCPUs (Intel Xeon).", "UppASD, classical Heisenberg Monte Carlo temperature scan with the model's ground state and spin waves (2 spins and 4 couplings per cell, supercells of some thousands of spins): 19 s on 16 vCPUs (Intel Xeon).", "Together these used 70 vCPU-minutes."]}}